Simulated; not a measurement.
{"material": "amorphous Si₆₅Ca₂₅B₁₀ oxide", "family": "silicate glasses and oxynitrides", "design": {"base": "Si", "second": "Ca", "second_percent": 25, "third": "B", "third_percent": 10, "fourth": null, "fourth_percent": 0, "nitrogen": 0}, "nominal_atomic_percent": {"B": 3.7, "Ca": 9.26, "O": 62.96, "Si": 24.07}, "method": "One cell of this glass, which learned potentials quenched from the melt and DFT then relaxed. One cell's values scatter about the glass's. Springs kept the hot anions from pairing. So fast a quench leaves more disorder than a real glass has, and the composition may really crystallise or unmix. VASP then calculated the cells in r²SCAN+rVV10 at one k-point, without spin. A cell counts as relaxed if no force is over 0.15 eV/Å. A learned potential proposes how the ions follow a strain or a field, and directions in which it slides are pinned. That can leave one cell's modulus a fifth too high. The moduli are Voigt's averages, an upper bound. Neighbours are counted within 1.32 times the cation's usual distance to its three nearest anions, and their means are over the cations. The mean bond length averages each kind of bond's median. The formation energy is from the elements' crystals and molecules, whose runs had their own cutoff and k-meshes, with no correction. The electrons' responses are plain r²SCAN's. The spectrum is of independent electrons on a finer mesh, with the empty bands raised by HSE06's shift. Tauc's line is fitted where α is 30,000 to 200,000 per cm, and no gap is given where it ends well below the cells' lowest transitions. The index is at 633 nm, from ε∞ in a finite field, with that spectrum's dispersion.", "check_against_measurements": {"summary": "Against measurements on dense films and bulk glasses of oxides and oxynitrides, this method's mean error, and its root-mean-square error in a change, were: density 1% low and 5% (45 cases); Young's modulus 18% low and 21% (29 cases); index 1% high and 3% (34 cases); dielectric constant κ 3% low and 37% (76 cases); Tauc gap 13% low and 23% (31 cases, and 1 with no value). Over amorphous materials of all sorts, they were 1% high and 2% for 50 bond lengths, and 1% high and 13% for 53 coordination numbers. No formation energy or thermal conductivity was compared.", "properties": {"density": {"bar": "met", "least_change_taken_as_resolved": "12%"}, "Young's modulus": {"bar": "missed, with an error in a change of 21% (23% among films), against a bar of 11% and 64% for predicting no change", "least_change_taken_as_resolved": "26%"}, "refractive index": {"bar": "missed, with an error in a change of 4.1% among films, against a bar of 3.5% and 19% for predicting no change", "least_change_taken_as_resolved": "7%"}, "dielectric constant κ": {"bar": "missed, with an error in a change of 37% (45% among films), against a bar of 15% and 90% for predicting no change", "least_change_taken_as_resolved": "57%"}, "Tauc gap": {"bar": "missed, with an error in a change of 23%, against a bar of 9% and 39% for predicting no change", "least_change_taken_as_resolved": "26%"}, "mean bond length": {"bar": "missed, with an error in a change of 2.7% among films, against a bar of 2% and 22% for predicting no change", "least_change_taken_as_resolved": "4%"}, "mean coordination number": {"bar": "missed, with an error in a change of 13% (15% among films), against a bar of 10% and 69% for predicting no change", "least_change_taken_as_resolved": "17%"}}}, "atoms_in_the_cell": {"B": 4, "Ca": 9, "O": 63, "Si": 24}, "density_g_per_cm3": 2.594, "mean_coordination": 4.378, "mean_bond_length_angstrom": 1.869, "formation_energy_ev_per_atom": -3.031, "failures": ["It gave no elastic constants. They came out unstable, which this method's noise can cause."], "structure_from_the_learned_potential": {"cubic_cell_side_angstrom": 11.087, "positions_angstrom": {"B": [[7.425, 8.8, 7.702], [0.116, 6.775, 8.441], [7.576, 7.491, 5.642], [1.751, 6.35, 3.981]], "Ca": [[3.274, 1.211, 3.365], [0.831, 10.47, 5.047], [7.87, 10.322, 4.636], [5.854, 3.738, 10.792], [3.145, 5.184, 7.949], [6.469, 4.685, 7.442], [5.915, 11.054, 9.462], [4.128, 9.06, 7.082], [0.675, 0.49, 0.98]], "O": [[1.543, 4.826, 0.439], [6.151, 7.341, 5.644], [4.934, 5.716, 3.665], [0.68, 3.279, 4.146], [10.597, 10.721, 8.424], [9.848, 4.319, 5.826], [1.553, 9.545, 7.042], [5.341, 2.711, 7.187], [2.37, 5.744, 2.903], [3.849, 7.838, 4.922], [2.124, 3.483, 6.472], [3.249, 3.66, 4.073], [8.009, 7.757, 4.276], [10.323, 6.845, 5.018], [5.198, 5.333, 9.279], [7.515, 9.855, 10.722], [10.022, 9.424, 4.24], [1.598, 5.572, 5.101], [10.932, 8.089, 8.497], [8.126, 8.174, 8.76], [9.922, 10.533, 0.711], [1.061, 6.172, 9.308], [4.453, 5.515, 6.254], [9.874, 2.845, 2.28], [3.064, 3.197, 10.326], [3.503, 9.293, 0.202], [6.28, 9.441, 7.894], [7.582, 0.344, 1.713], [0.778, 1.723, 9.666], [8.14, 6.237, 6.3], [1.525, 7.686, 3.919], [8.209, 7.41, 0.318], [5.342, 1.347, 2.774], [2.721, 1.029, 5.529], [2.69, 10.036, 3.745], [8.119, 3.933, 3.882], [7.2, 2.964, 1.597], [7.972, 8.667, 6.427], [3.932, 10.324, 8.847], [0.433, 0.837, 3.214], [2.951, 1.753, 8.213], [9.659, 2.197, 8.391], [7.271, 1.19, 8.123], [2.786, 0.587, 10.702], [7.676, 2.97, 6.288], [3.973, 6.649, 0.061], [6.541, 0.617, 5.649], [8.425, 1.19, 10.441], [7.533, 3.539, 9.335], [3.791, 7.364, 8.561], [1.446, 9.697, 9.743], [0.653, 1.425, 7.007], [1.994, 2.38, 1.537], [5.719, 1.506, 0.099], [3.943, 4.21, 1.547], [1.612, 7.48, 0.589], [10.619, 5.961, 7.538], [9.834, 7.339, 2.458], [5.973, 7.816, 10.177], [3.665, 7.979, 2.333], [9.6, 1.925, 4.71], [8.569, 5.134, 1.58], [10.45, 6.218, 0.153]], "Si": [[9.728, 5.898, 6.175], [2.564, 3.63, 0.775], [6.533, 1.782, 6.709], [3.733, 4.841, 3.039], [1.877, 3.965, 4.94], [0.929, 6.197, 10.961], [3.182, 7.832, 0.812], [9.258, 6.55, 1.183], [7.508, 8.286, 10.254], [6.357, 1.468, 1.586], [10.916, 1.224, 8.385], [8.201, 2.117, 9.117], [2.959, 8.493, 3.691], [4.88, 6.533, 5.116], [2.225, 1.841, 6.762], [2.421, 1.824, 9.718], [2.955, 10.158, 10.05], [0.63, 9.497, 8.333], [8.473, 10.999, 0.389], [8.798, 3.269, 5.2], [9.618, 7.903, 3.981], [10.74, 2.174, 3.525], [4.773, 6.839, 9.711], [8.457, 3.701, 2.314]]}}, "structure_relaxed_by_dft": {"cubic_cell_side_angstrom": 11.012, "positions_angstrom": {"B": [[7.054, 8.727, 7.437], [0.199, 6.746, 8.347], [7.525, 7.172, 5.635], [1.903, 6.296, 4.076]], "Ca": [[4.181, 1.146, 4.027], [0.7, 10.016, 4.849], [7.541, 10.678, 4.648], [5.892, 3.649, 10.879], [3.533, 4.965, 7.722], [7.012, 5.215, 7.886], [5.936, 10.882, 9.534], [3.849, 9.133, 7.071], [1.149, 0.209, 1.48]], "O": [[1.563, 4.807, 0.525], [6.235, 6.505, 5.923], [5.098, 5.625, 3.578], [0.731, 2.894, 4.218], [10.477, 10.659, 8.328], [9.888, 4.338, 5.652], [1.376, 9.343, 6.904], [5.226, 3.545, 7.359], [2.518, 5.771, 2.947], [4.491, 8.119, 4.718], [2.231, 3.318, 6.336], [3.289, 3.58, 3.994], [7.776, 7.243, 4.23], [10.31, 6.901, 4.695], [5.496, 5.526, 9.601], [7.942, 9.646, 10.398], [9.48, 9.359, 4.156], [1.305, 5.355, 4.874], [10.626, 7.985, 8.426], [7.566, 7.84, 8.449], [10.376, 10.636, 0.335], [1.021, 6.234, 9.349], [3.678, 5.838, 5.741], [9.762, 2.874, 2.45], [3.003, 3.176, 10.264], [3.011, 9.46, 0.49], [6.147, 9.658, 7.678], [8.009, 0.208, 1.462], [0.612, 2.011, 9.321], [8.491, 6.336, 6.423], [1.928, 7.664, 4.232], [8.001, 7.033, 10.981], [6.065, 0.572, 3.017], [2.908, 0.684, 5.722], [2.788, 10.043, 3.607], [7.9, 3.976, 3.948], [7.158, 2.737, 1.748], [7.51, 8.554, 6.149], [3.92, 10.171, 9.017], [0.031, 0.578, 3.346], [2.921, 1.704, 8.167], [9.4, 2.075, 7.966], [6.806, 1.547, 8.143], [2.401, 0.628, 10.535], [7.56, 3.318, 6.442], [3.671, 6.869, 10.882], [5.903, 1.359, 5.637], [8.417, 1.087, 10.119], [7.704, 3.622, 9.469], [4.067, 7.241, 8.282], [1.429, 9.39, 9.527], [0.63, 1.325, 6.791], [1.991, 2.338, 1.598], [5.711, 1.267, 0.334], [3.985, 4.166, 1.511], [1.398, 7.412, 0.832], [0.016, 5.982, 7.234], [9.399, 7.414, 2.231], [5.772, 8.189, 10.254], [3.739, 7.903, 2.275], [9.282, 1.927, 4.819], [8.303, 5.018, 1.571], [10.301, 5.972, 0.222]], "Si": [[9.997, 5.936, 5.964], [2.549, 3.573, 0.816], [6.192, 2.391, 6.815], [3.822, 4.809, 3.017], [1.861, 3.822, 4.831], [0.855, 6.133, 10.985], [2.955, 7.882, 0.877], [9.004, 6.39, 1.057], [7.388, 8.171, 10.043], [6.657, 1.12, 1.632], [10.755, 1.243, 8.147], [8.111, 2.17, 8.966], [3.262, 8.53, 3.681], [4.909, 6.491, 5.007], [2.224, 1.694, 6.697], [2.215, 1.917, 9.592], [2.748, 10.121, 10.045], [0.476, 9.359, 8.223], [8.854, 10.866, 0.108], [8.645, 3.388, 5.264], [9.24, 7.815, 3.812], [10.504, 2.021, 3.656], [4.779, 6.974, 9.688], [8.324, 3.649, 2.419]]}}, "run_times": ["melt and quench on the learned potential PET-MAD-S 1.6 (with VASP's single points, to correct its pressure), 6 runs (100 to 102 atoms): 5,929 to 8,418 s each on 4 vCPUs (AMD EPYC).", "r²SCAN+rVV10 relaxation in VASP, 6 runs (100 to 102 atoms): 307 to 2,254 s each on 16 vCPUs (AMD EPYC, Intel Xeon).", "r²SCAN response to a field in VASP, 4 runs (100 to 102 atoms): 1,125 to 2,593 s each on 16 vCPUs (AMD EPYC, Intel Xeon).", "r²SCAN response to a field in VASP (again, by damped steps, as the Born charges had missed their sum rule), 2 runs (100 atoms): 2,444 to 2,653 s each on 16 vCPUs (AMD EPYC).", "r²SCAN+rVV10 force constants in VASP, 4 runs (100 to 102 atoms): 588 to 1,382 s each on 16 vCPUs (AMD EPYC).", "r²SCAN+rVV10 elastic constants in VASP, 5 runs (100 to 102 atoms): 742 to 1,072 s each on 16 vCPUs (AMD EPYC, Intel Xeon).", "HSE06 levels in VASP, 4 runs (100 to 102 atoms): 146 to 298 s each on 16 vCPUs (AMD EPYC, Intel Xeon).", "r²SCAN optical spectrum in VASP, 4 runs (100 to 102 atoms): 557 to 752 s each on 16 vCPUs (AMD EPYC, Intel Xeon).", "r²SCAN+rVV10 elastic constants in VASP, with no result: 736 s on 16 vCPUs (Intel Xeon)."]}